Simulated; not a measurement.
{"material": "amorphous Al₀.₆Ta₀.₄O₁.₆₃N₀.₁₈ on monolayer MoTe₂", "family": "amorphous insulators on monolayer channels", "design": {"channel": "MoTe2", "host": "Al", "guest": "Ta", "share": 0.4, "nitrogen": 0.1}, "what": "one periodic stack of amorphous Al₀.₆Ta₀.₄O₁.₆₃N₀.₁₈ and monolayer MoTe₂, with two interfaces", "formula": "Al33Mo12Ta22H8N11O92Te24", "method": "A stack is periodic, with one perfect trigonal prismatic sheet of 12 formula units between the two faces of a film of the insulator. The film was melted and quenched alone by the learned potential PET-MAD, with every mass set to 25 u, and four hydrogens on each face, which extra anions balance (two H₂O in an oxide). Restraints kept it within 21 Å, the anions apart, and each hydrogen on an anion near its face. That potential, with D3's dispersion, laid the sheet on the film and set the stack's height. Then r²SCAN+rVV10 relaxed its atoms for up to about eight steps at Γ, and r²SCAN at one other k-point lined up the sheet and the film's middle by the potentials at their atoms. The insulator's edges are medians over 6 cells of the glass alone, which PET-MAD quenched and r²SCAN relaxed. They are from PBE0 with 1/ε∞ of exact exchange, in one snapshot of PET-MAD's zero-point and 300 K vibrations. The sheet is cut from the 2H crystal, as r²SCAN+rVV10 relaxes that. Its edges are the free sheet's in HSE06, each moved as spin–orbit coupling moves r²SCAN's. The code is our DFT code, but for the crystal, the spin–orbit shifts and the glass's ε∞, which are VASP's.", "check_against_measurements": {"summary": "This method failed its check, against 20 barriers for holes by photoemission on MoS₂ and WS₂ of one or more layers. A change of insulator was 1.31 eV off (root mean square), where 0.5 was allowed and predicting no change gives 1.28. The values were 1.0 eV off, and the worst, one each of TiO₂ and ZnO, 2.5 eV. Three changes of channel on silica were 0.95 eV off, against 0.57. Six conduction edges by internal photoemission were from 0.4 eV too low to 1.4 eV too high. These figures are from before hydrogen was tethered to the anions in the melt. The channel's gap, which the barrier for electrons subtracts, is unchecked, as are the density, the permittivity and the bonds.", "properties": {}}, "caveats": ["The barriers rest on the dipoles of the film's faces, which the potential and the assumed amount of hydrogen set, and the standard errors leave that out. The potential feels no long-range field, and nothing keeps a film unpolarised. So a stack's barriers are for the film's middle, between faces whose own can differ by 2 eV. An insulator that is grown on a sheet may meet it quite differently, and its screening of the sheet's gap isn't included.", "A stack has a gap if r²SCAN gives it over 0.3 eV at its one k-point. The others are averaged in, and the mean is unsound if they are the majority.", "By our own rule, a cell is partly crystallised if its cations' strongest Bragg peak is over half a perfect crystal's. Glassy ones have 0.15 to 0.4 of it, and some lie between.", "The hybrid's gaps of these glasses can miss those of real films by about 2 eV either way. Silica's is 9.9 eV against a measured 8.9 (Afanas'ev and Stesmans, 2000).", "The quick quench leaves defects in some films, such as molecules of water, or silicon with under four anions."], "this_stack": {"electron_barrier_ev": 0.752, "hole_barrier_ev": 3.305, "r2scan_gap_at_one_k_point_ev": 1.526}, "mean_of_all_stacks": {"electron_barrier_ev": 0.937, "hole_barrier_ev": 3.118, "percent_with_a_gap": 100.0}, "partly_crystallised": false, "strongest_bragg_peak_of_the_cations": 0.193, "closest_pair_across_without_hydrogen": {"atoms": "Te–O", "angstrom": 2.97}, "hydrogens_on_no_anion": 0, "oxygens_with_two_or_more_hydrogens": 0, "quench_ps": 13.8, "structure_from_learned_potential": {"lattice_angstrom": [[12.271, 0.0, 0.0], [-6.135, 10.627, 0.0], [0.0, 0.0, 27.153]], "sites_fractional": [["Mo", 0.1929, 0.6601, 0.0576], ["Te", 0.8598, 0.3264, 0.9912], ["Te", 0.8592, 0.3281, 0.1238], ["Mo", 0.3605, 0.9941, 0.0586], ["Te", 0.0274, 0.6598, 0.9905], ["Te", 0.0263, 0.6604, 0.1231], ["Mo", 0.1924, 0.16, 0.0574], ["Te", 0.8612, 0.828, 0.9904], ["Te", 0.863, 0.8267, 0.1217], ["Mo", 0.3598, 0.4934, 0.0576], ["Te", 0.0256, 0.1619, 0.9918], ["Te", 0.0257, 0.1595, 0.1237], ["Mo", 0.5269, 0.8269, 0.0581], ["Te", 0.1925, 0.4927, 0.9916], ["Te", 0.1936, 0.4941, 0.124], ["Mo", 0.526, 0.3274, 0.0576], ["Te", 0.1959, 0.9941, 0.9918], ["Te", 0.1924, 0.9933, 0.1236], ["Mo", 0.6933, 0.6607, 0.0566], ["Te", 0.3586, 0.3263, 0.991], ["Te", 0.359, 0.3264, 0.1236], ["Mo", 0.8598, 0.994, 0.057], ["Te", 0.5253, 0.66, 0.9913], ["Te", 0.5271, 0.6596, 0.1238], ["Mo", 0.6933, 0.1609, 0.0577], ["Te", 0.3608, 0.8281, 0.9924], ["Te", 0.3594, 0.8262, 0.1241], ["Mo", 0.8599, 0.494, 0.057], ["Te", 0.5259, 0.1601, 0.9919], ["Te", 0.5271, 0.1618, 0.124], ["Mo", 0.0287, 0.827, 0.0565], ["Te", 0.6923, 0.4929, 0.9909], ["Te", 0.6934, 0.4948, 0.1232], ["Mo", 0.0258, 0.3274, 0.0582], ["Te", 0.6922, 0.9935, 0.9914], ["Te", 0.6936, 0.9944, 0.1238], ["N", 0.7422, 0.5838, 0.496], ["Ta", 0.8948, 0.916, 0.572], ["O", 0.9396, 0.5125, 0.3157], ["Al", 0.3251, 0.8064, 0.3711], ["Al", 0.8539, 0.8613, 0.7995], ["Al", 0.0906, 0.9005, 0.636], ["O", 0.3129, 0.2985, 0.7702], ["Al", 0.9122, 0.7294, 0.7137], ["O", 0.0768, 0.9289, 0.5736], ["Al", 0.1178, 0.8798, 0.5218], ["O", 0.0031, 0.5682, 0.8577], ["Al", 0.4736, 0.5024, 0.4242], ["O", 0.9755, 0.0109, 0.8223], ["O", 0.6599, 0.4267, 0.3142], ["O", 0.8207, 0.587, 0.3923], ["O", 0.57, 0.5502, 0.6219], ["Ta", 0.8329, 0.9455, 0.6837], ["O", 0.3708, 0.7322, 0.4964], ["O", 0.2667, 0.8972, 0.51], ["Ta", 0.0448, 0.8343, 0.2911], ["O", 0.0816, 0.3255, 0.456], ["O", 0.0269, 0.2863, 0.6615], ["O", 0.0237, 0.9323, 0.2467], ["O", 0.5052, 0.8532, 0.8491], ["O", 0.6199, 0.2252, 0.5296], ["O", 0.8843, 0.2662, 0.7498], ["O", 0.7648, 0.2036, 0.6161], ["Al", 0.3499, 0.0613, 0.3354], ["N", 0.0967, 0.422, 0.2737], ["Ta", 0.6789, 0.7031, 0.4946], ["O", 0.6561, 0.3356, 0.4497], ["O", 0.8441, 0.265, 0.48], ["O", 0.8749, 0.0402, 0.6157], ["Ta", 0.8948, 0.1307, 0.8002], ["O", 0.4191, 0.2565, 0.7015], ["O", 0.2364, 0.429, 0.7282], ["O", 0.463, 0.4466, 0.364], ["N", 0.3157, 0.3614, 0.2714], ["Ta", 0.6088, 0.0441, 0.3759], ["O", 0.0071, 0.4663, 0.4043], ["N", 0.7633, 0.8505, 0.2301], ["Ta", 0.2294, 0.7248, 0.5239], ["Al", 0.4194, 0.6787, 0.4473], ["Ta", 0.176, 0.3831, 0.6005], ["O", 0.2355, 0.6826, 0.8855], ["O", 0.5251, 0.584, 0.5273], ["Al", 0.0959, 0.6783, 0.7103], ["O", 0.688, 0.9885, 0.6716], ["O", 0.0434, 0.7627, 0.6703], ["O", 0.5553, 0.1914, 0.6277], ["O", 0.311, 0.0918, 0.3942], ["O", 0.9806, 0.0707, 0.4143], ["Ta", 0.6901, 0.7307, 0.2859], ["Al", 0.9802, 0.9691, 0.46], ["Al", 0.5613, 0.8362, 0.6867], ["O", 0.3021, 0.8294, 0.7912], ["Al", 0.9145, 0.9903, 0.2501], ["O", 0.4705, 0.9835, 0.6719], ["O", 0.3364, 0.5113, 0.4417], ["Al", 0.9683, 0.4177, 0.83], ["O", 0.1161, 0.3576, 0.3575], ["Al", 0.6413, 0.6203, 0.6775], ["O", 0.2707, 0.4052, 0.8525], ["Al", 0.0963, 0.2366, 0.402], ["Al", 0.6114, 0.9249, 0.7996], ["O", 0.2584, 0.7531, 0.6963], ["O", 0.6577, 0.203, 0.7118], ["O", 0.5924, 0.0801, 0.4413], ["Ta", 0.8634, 0.5965, 0.5448], ["O", 0.8392, 0.7242, 0.8275], ["Al", 0.6872, 0.217, 0.4733], ["Al", 0.7708, 0.4951, 0.4474], ["O", 0.4348, 0.9719, 0.3453], ["O", 0.0154, 0.2873, 0.5686], ["O", 0.2125, 0.941, 0.3084], ["Al", 0.6863, 0.2822, 0.5876], ["N", 0.3106, 0.3652, 0.6358], ["O", 0.1115, 0.1613, 0.341], ["Ta", 0.1383, 0.2867, 0.2892], ["O", 0.048, 0.7132, 0.529], ["O", 0.4241, 0.2158, 0.3101], ["O", 0.8954, 0.5046, 0.484], ["O", 0.8866, 0.8522, 0.7362], ["O", 0.2496, 0.0183, 0.6424], ["O", 0.7205, 0.7372, 0.3584], ["O", 0.9531, 0.9128, 0.6483], ["O", 0.5083, 0.5318, 0.7161], ["Ta", 0.0771, 0.4984, 0.3367], ["N", 0.3579, 0.0354, 0.7371], ["O", 0.5833, 0.561, 0.2674], ["O", 0.0764, 0.7227, 0.2532], ["Al", 0.5976, 0.7797, 0.3752], ["O", 0.7901, 0.448, 0.5825], ["O", 0.2091, 0.6614, 0.3419], ["O", 0.2618, 0.7515, 0.589], ["Ta", 0.7013, 0.2362, 0.7783], ["O", 0.1164, 0.9522, 0.4662], ["O", 0.0652, 0.2352, 0.7735], ["O", 0.4942, 0.3414, 0.5539], ["O", 0.2287, 0.2566, 0.4372], ["Al", 0.2364, 0.3788, 0.4781], ["Al", 0.2801, 0.9823, 0.4488], ["O", 0.9935, 0.8716, 0.3608], ["O", 0.8855, 0.0636, 0.7302], ["O", 0.1243, 0.5453, 0.5092], ["Ta", 0.9784, 0.6988, 0.828], ["O", 0.0404, 0.5159, 0.7019], ["O", 0.4693, 0.373, 0.4545], ["O", 0.7187, 0.1877, 0.3497], ["O", 0.0235, 0.1579, 0.2472], ["Al", 0.9774, 0.0104, 0.3544], ["O", 0.1354, 0.1003, 0.9042], ["N", 0.706, 0.0965, 0.8041], ["Ta", 0.0461, 0.3764, 0.7242], ["O", 0.2035, 0.5337, 0.6251], ["Al", 0.2982, 0.6926, 0.6421], ["Ta", 0.3618, 0.388, 0.704], ["O", 0.6754, 0.7823, 0.6869], ["O", 0.7729, 0.6154, 0.6913], ["N", 0.2758, 0.407, 0.5424], ["O", 0.2644, 0.0934, 0.824], ["Al", 0.9073, 0.2006, 0.614], ["Al", 0.3484, 0.2215, 0.4325], ["O", 0.5131, 0.8664, 0.7455], ["O", 0.8633, 0.9588, 0.3105], ["O", 0.2609, 0.8497, 0.4174], ["O", 0.4359, 0.764, 0.3929], ["O", 0.1023, 0.4538, 0.7926], ["O", 0.8589, 0.6892, 0.2994], ["O", 0.8508, 0.8143, 0.4473], ["O", 0.7442, 0.9099, 0.8034], ["N", 0.5714, 0.6796, 0.435], ["Al", 0.6415, 0.1053, 0.6614], ["Ta", 0.348, 0.8352, 0.8546], ["O", 0.3836, 0.1423, 0.479], ["O", 0.4487, 0.7297, 0.6498], ["O", 0.6812, 0.9435, 0.3811], ["N", 0.7368, 0.8333, 0.5416], ["O", 0.9362, 0.2588, 0.8472], ["O", 0.8644, 0.7292, 0.5779], ["Ta", 0.9918, 0.4172, 0.4694], ["O", 0.971, 0.0205, 0.5186], ["Al", 0.1108, 0.0154, 0.8504], ["Al", 0.8506, 0.7477, 0.3887], ["O", 0.8196, 0.3871, 0.8083], ["Ta", 0.3806, 0.177, 0.775], ["O", 0.3679, 0.9829, 0.8844], ["Ta", 0.4485, 0.4541, 0.5755], ["Al", 0.2071, 0.3647, 0.7945], ["O", 0.0891, 0.8589, 0.8534], ["Al", 0.5236, 0.2844, 0.4981], ["O", 0.5638, 0.7558, 0.3097], ["Al", 0.8136, 0.5392, 0.3271], ["O", 0.544, 0.2331, 0.7985], ["Ta", 0.407, 0.1054, 0.6697], ["Ta", 0.4926, 0.3924, 0.3052], ["Al", 0.3779, 0.889, 0.7308], ["N", 0.006, 0.6961, 0.7609], ["H", 0.0682, 0.4334, 0.2399], ["H", 0.7241, 0.8241, 0.1963], ["H", 0.3387, 0.44, 0.2506], ["H", 0.0182, 0.6346, 0.2521], ["H", 0.1431, 0.6315, 0.8776], ["H", 0.1777, 0.1898, 0.8986], ["H", 0.3353, 0.0346, 0.8709], ["H", 0.2553, 0.4634, 0.8706]]}, "structure_after_r2scan": {"lattice_angstrom": [[12.271, 0.0, 0.0], [-6.135, 10.627, 0.0], [0.0, 0.0, 27.153]], "sites_fractional": [["Mo", 0.2457, 0.7004, 0.0554], ["Te", 0.9124, 0.369, 0.9892], ["Te", 0.91, 0.369, 0.1223], ["Mo", 0.4122, 0.0343, 0.0558], ["Te", 0.0782, 0.7014, 0.9895], ["Te", 0.0785, 0.7017, 0.1211], ["Mo", 0.2455, 0.2007, 0.0556], ["Te", 0.9133, 0.8694, 0.9885], ["Te", 0.9139, 0.8694, 0.12], ["Mo", 0.4098, 0.5326, 0.0553], ["Te", 0.0786, 0.2061, 0.9907], ["Te", 0.0783, 0.2016, 0.1213], ["Mo", 0.5793, 0.8691, 0.055], ["Te", 0.2438, 0.5332, 0.9893], ["Te", 0.246, 0.5356, 0.1226], ["Mo", 0.5791, 0.3695, 0.0552], ["Te", 0.248, 0.0358, 0.9894], ["Te", 0.2459, 0.0346, 0.1223], ["Mo", 0.7459, 0.701, 0.0546], ["Te", 0.4108, 0.3667, 0.9888], ["Te", 0.4118, 0.3674, 0.1218], ["Mo", 0.9108, 0.0356, 0.0547], ["Te", 0.5776, 0.7005, 0.989], ["Te", 0.5776, 0.7002, 0.1202], ["Mo", 0.7457, 0.2013, 0.0553], ["Te", 0.4116, 0.8674, 0.9893], ["Te", 0.4126, 0.8677, 0.1217], ["Mo", 0.9099, 0.5346, 0.0554], ["Te", 0.5785, 0.2013, 0.9892], ["Te", 0.579, 0.2023, 0.1214], ["Mo", 0.0809, 0.8701, 0.055], ["Te", 0.7452, 0.5348, 0.9883], ["Te", 0.7447, 0.5359, 0.1219], ["Mo", 0.0782, 0.3712, 0.0568], ["Te", 0.745, 0.0354, 0.9882], ["Te", 0.7454, 0.035, 0.1216], ["N", 0.7216, 0.5581, 0.4906], ["Ta", 0.8753, 0.9149, 0.5696], ["O", 0.9337, 0.5003, 0.3152], ["Al", 0.3135, 0.7901, 0.3807], ["Al", 0.8372, 0.8541, 0.7987], ["Al", 0.067, 0.8904, 0.6363], ["O", 0.2947, 0.2895, 0.7684], ["Al", 0.8938, 0.7208, 0.7149], ["O", 0.0514, 0.9139, 0.5743], ["Al", 0.1026, 0.8695, 0.5245], ["O", 0.9871, 0.5602, 0.8571], ["Al", 0.4751, 0.4957, 0.4268], ["O", 0.9597, 0.0041, 0.8207], ["O", 0.6553, 0.4142, 0.3128], ["O", 0.8168, 0.5736, 0.3909], ["O", 0.5511, 0.5368, 0.6263], ["Ta", 0.8128, 0.9372, 0.6828], ["O", 0.3729, 0.7272, 0.5], ["O", 0.2574, 0.9009, 0.5182], ["Ta", 0.0397, 0.8225, 0.2921], ["O", 0.0761, 0.3161, 0.4559], ["O", 0.0137, 0.2813, 0.6602], ["O", 0.024, 0.9239, 0.248], ["O", 0.4897, 0.8458, 0.8472], ["O", 0.6144, 0.223, 0.5305], ["O", 0.8678, 0.2599, 0.7487], ["O", 0.7517, 0.2006, 0.6166], ["Al", 0.3408, 0.0482, 0.3402], ["N", 0.1013, 0.417, 0.2759], ["Ta", 0.6786, 0.6973, 0.4994], ["O", 0.6432, 0.3143, 0.4472], ["O", 0.833, 0.2488, 0.4801], ["O", 0.8638, 0.0392, 0.6158], ["Ta", 0.8793, 0.1223, 0.7994], ["O", 0.4019, 0.248, 0.7003], ["O", 0.2208, 0.4226, 0.728], ["O", 0.4683, 0.4446, 0.3661], ["N", 0.3141, 0.3488, 0.2729], ["Ta", 0.5898, 0.0158, 0.3848], ["O", 0.9844, 0.4398, 0.4033], ["N", 0.7618, 0.8378, 0.2314], ["Ta", 0.2256, 0.7248, 0.516], ["Al", 0.4235, 0.6731, 0.4518], ["Ta", 0.1623, 0.3784, 0.5997], ["O", 0.2224, 0.6833, 0.8858], ["O", 0.5242, 0.5806, 0.5314], ["Al", 0.0788, 0.6708, 0.7095], ["O", 0.67, 0.9803, 0.6694], ["O", 0.0211, 0.7524, 0.67], ["O", 0.5406, 0.1861, 0.6272], ["O", 0.2986, 0.0712, 0.3996], ["O", 0.9742, 0.0593, 0.4143], ["Ta", 0.6893, 0.7223, 0.2881], ["Al", 0.9736, 0.9618, 0.4614], ["Al", 0.5424, 0.8291, 0.6845], ["O", 0.2859, 0.8232, 0.7897], ["Al", 0.9114, 0.9781, 0.2505], ["O", 0.4525, 0.976, 0.6694], ["O", 0.3375, 0.5059, 0.4432], ["Al", 0.9531, 0.4109, 0.8298], ["O", 0.1014, 0.3404, 0.3573], ["Al", 0.6216, 0.6117, 0.6813], ["O", 0.249, 0.3845, 0.8522], ["Al", 0.0893, 0.2248, 0.4024], ["Al", 0.5948, 0.9178, 0.7981], ["O", 0.2404, 0.7485, 0.6931], ["O", 0.6423, 0.1948, 0.7111], ["O", 0.5739, 0.0533, 0.45], ["Ta", 0.8482, 0.5847, 0.5386], ["O", 0.8218, 0.7158, 0.8257], ["Al", 0.675, 0.2002, 0.4749], ["Al", 0.7579, 0.4733, 0.4439], ["O", 0.4145, 0.9508, 0.3546], ["O", 0.0014, 0.2859, 0.567], ["O", 0.2052, 0.9288, 0.3123], ["Al", 0.6746, 0.2806, 0.589], ["N", 0.293, 0.3566, 0.6355], ["O", 0.1093, 0.1509, 0.342], ["Ta", 0.1342, 0.2749, 0.2896], ["O", 0.0312, 0.7038, 0.5245], ["O", 0.4156, 0.2052, 0.3177], ["O", 0.8815, 0.4877, 0.4832], ["O", 0.871, 0.8471, 0.7352], ["O", 0.2253, 0.0096, 0.6433], ["O", 0.7206, 0.7266, 0.3613], ["O", 0.9212, 0.8915, 0.6455], ["O", 0.4898, 0.5251, 0.7201], ["Ta", 0.0687, 0.4855, 0.3381], ["N", 0.346, 0.0305, 0.7352], ["O", 0.578, 0.5539, 0.2707], ["O", 0.077, 0.7142, 0.2551], ["Al", 0.6029, 0.772, 0.3788], ["O", 0.7786, 0.4459, 0.5819], ["O", 0.1973, 0.6486, 0.351], ["O", 0.24, 0.7353, 0.5829], ["Ta", 0.6857, 0.2304, 0.7773], ["O", 0.109, 0.9459, 0.4687], ["O", 0.0481, 0.2275, 0.7709], ["O", 0.4836, 0.3347, 0.5553], ["O", 0.2239, 0.249, 0.4372], ["Al", 0.2316, 0.3728, 0.4778], ["Al", 0.2743, 0.9739, 0.4564], ["O", 0.9879, 0.8573, 0.3629], ["O", 0.8692, 0.0581, 0.7281], ["O", 0.1194, 0.5448, 0.5013], ["Ta", 0.9604, 0.6896, 0.8278], ["O", 0.024, 0.5086, 0.7022], ["O", 0.4617, 0.3618, 0.4562], ["O", 0.6894, 0.1629, 0.3591], ["O", 0.0186, 0.1466, 0.2483], ["Al", 0.9759, 0.9984, 0.3551], ["O", 0.1219, 0.0895, 0.9025], ["N", 0.6906, 0.09, 0.8025], ["Ta", 0.0297, 0.3683, 0.7235], ["O", 0.188, 0.5268, 0.6254], ["Al", 0.2805, 0.689, 0.6379], ["Ta", 0.346, 0.3815, 0.704], ["O", 0.6548, 0.7738, 0.6875], ["O", 0.7523, 0.6053, 0.6953], ["N", 0.2677, 0.4046, 0.5428], ["O", 0.2468, 0.0841, 0.8208], ["Al", 0.8944, 0.1984, 0.6133], ["Al", 0.3408, 0.2093, 0.4344], ["O", 0.4966, 0.8606, 0.7435], ["O", 0.8613, 0.9456, 0.3114], ["O", 0.254, 0.8234, 0.4343], ["O", 0.4364, 0.7605, 0.398], ["O", 0.087, 0.4451, 0.7922], ["O", 0.8536, 0.6786, 0.2981], ["O", 0.8487, 0.8031, 0.4512], ["O", 0.7291, 0.9046, 0.8016], ["N", 0.574, 0.6727, 0.4389], ["Al", 0.6237, 0.0988, 0.66], ["Ta", 0.3345, 0.8323, 0.8533], ["O", 0.3777, 0.1356, 0.4824], ["O", 0.4309, 0.7258, 0.6468], ["O", 0.6832, 0.9344, 0.3889], ["N", 0.7175, 0.8416, 0.5391], ["O", 0.9215, 0.2502, 0.8458], ["O", 0.8315, 0.7229, 0.5618], ["Ta", 0.9805, 0.4015, 0.4689], ["O", 0.9619, 0.0206, 0.518], ["Al", 0.0952, 0.007, 0.8488], ["Al", 0.8476, 0.7349, 0.3927], ["O", 0.8049, 0.3803, 0.8075], ["Ta", 0.3663, 0.1714, 0.7736], ["O", 0.3627, 0.9856, 0.8804], ["Ta", 0.4359, 0.4456, 0.5771], ["Al", 0.1881, 0.3569, 0.7938], ["O", 0.0729, 0.8506, 0.8514], ["Al", 0.5181, 0.2795, 0.4995], ["O", 0.5673, 0.7531, 0.314], ["Al", 0.8083, 0.5287, 0.3255], ["O", 0.5289, 0.228, 0.7981], ["Ta", 0.3875, 0.0965, 0.6676], ["Ta", 0.488, 0.3822, 0.3075], ["Al", 0.3604, 0.882, 0.7293], ["N", 0.9911, 0.6897, 0.7607], ["H", 0.0933, 0.4425, 0.2409], ["H", 0.7262, 0.8064, 0.1973], ["H", 0.3387, 0.4237, 0.2497], ["H", 0.0154, 0.628, 0.2481], ["H", 0.1302, 0.6307, 0.8792], ["H", 0.1689, 0.1794, 0.8971], ["H", 0.3264, 0.035, 0.8682], ["H", 0.2393, 0.4417, 0.8733]]}, "definitions": "The barrier for holes is the channel's valence edge less the insulator's, and that for electrons is the insulator's conduction edge less the channel's. By our own rule, the glass's valence edge passes over one filled level for every 20 anions, which in oxides usually puts it 0.2 to 0.7 eV under the highest, and with nitrogen can put it further. Its conduction edge passes over up to as many empty levels that are spread over fewer than ten atoms.", "run_times": ["r²SCAN and HSE06 on the channel in our DFT code, 2 runs (3 to 12 atoms): 17 to 235 s each on 16 vCPUs (AMD EPYC, Intel Xeon).", "melt, quench and vibrations of the glass with PET-MAD, 6 runs (112 atoms): 1,071 to 1,195 s each on 4 vCPUs (Intel Xeon).", "r²SCAN relaxation of the glass in our DFT code, 6 runs (112 atoms): 168 to 369 s each on 16 vCPUs (AMD EPYC, Intel Xeon).", "levels of the glass in our DFT code, once with HSE06 and twice with dielectric-dependent PBE0, 6 runs (112 atoms): 182 to 324 s each on 16 vCPUs (AMD EPYC).", "melt and quench of the film with PET-MAD, 16 runs (166 atoms): 1,031 to 3,169 s each on 4 vCPUs (AMD EPYC, Intel Xeon).", "relaxation of the sheet on the film with PET-MAD and D3, 16 runs (202 atoms): 475 to 1,408 s each on 4 vCPUs (AMD EPYC, Intel Xeon).", "r²SCAN+rVV10 relaxation of the stack in our DFT code, 16 runs (202 atoms): 98 to 192 s each on 16 vCPUs (AMD EPYC, Intel Xeon)."]}